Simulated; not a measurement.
{"formula": "C22H10F8", "space_group": "P2_1/c", "property": "electric field gradients and quadrupole couplings", "method": {"name": "r²SCAN+rVV10", "program": "dft", "known_error": "In our tests on 74 crystals, 83 quadrupole couplings of various elements lay typically 10% from the measured ones, and within 25% four times in five, though small ones can be far off."}, "notes": ["The gradients are for atoms at rest. Vzz is the tensor's principal value of largest size. A coupling is the size of eQVzz/h, for the isotope's tabulated quadrupole moment Q (Stone, IAEA, INDC(NDS)-0833, 2021). A site's number counts its element's sites in the structure's order.", "Our tests had no ²H. Where water or a CH₃, NH₃ or NH₄ group turns, a measured coupling is an average, and can be far smaller.", "The remaining notes are on the crystal's structure and ground state.", "In a crystal of molecules, the gap in r²SCAN+rVV10 was typically 35 to 45% narrower than by G₀W₀ in our tests."], "values": {"sites": {"C1": {"Vzz_1e21_V_per_m2": 4.03, "asymmetry": 0.55}, "C2": {"Vzz_1e21_V_per_m2": 0.87, "asymmetry": 0.17}, "C3": {"Vzz_1e21_V_per_m2": 4.24, "asymmetry": 0.45}, "C4": {"Vzz_1e21_V_per_m2": 4.1, "asymmetry": 0.53}, "C5": {"Vzz_1e21_V_per_m2": 4.17, "asymmetry": 0.45}, "C6": {"Vzz_1e21_V_per_m2": 3.09, "asymmetry": 0.11}, "C7": {"Vzz_1e21_V_per_m2": 3.09, "asymmetry": 0.1}, "C8": {"Vzz_1e21_V_per_m2": 2.81, "asymmetry": 0.12}, "C9": {"Vzz_1e21_V_per_m2": 3.03, "asymmetry": 0.14}, "C10": {"Vzz_1e21_V_per_m2": 2.63, "asymmetry": 0.41}, "C11": {"Vzz_1e21_V_per_m2": 2.75, "asymmetry": 0.15}, "H1": {"Vzz_1e21_V_per_m2": 2.86, "asymmetry": 0.06, "Vzz_axis": "towards a neighbouring C", "isotope": "2H", "quadrupole_coupling_size_MHz": 0.198, "highest_NQR_line_MHz": 0.151}, "H2": {"Vzz_1e21_V_per_m2": 2.9, "asymmetry": 0.05, "Vzz_axis": "towards a neighbouring C", "isotope": "2H", "quadrupole_coupling_size_MHz": 0.2, "highest_NQR_line_MHz": 0.153}, "H3": {"Vzz_1e21_V_per_m2": 2.92, "asymmetry": 0.07, "Vzz_axis": "towards a neighbouring C", "isotope": "2H", "quadrupole_coupling_size_MHz": 0.202, "highest_NQR_line_MHz": 0.155}, "H4": {"Vzz_1e21_V_per_m2": 2.91, "asymmetry": 0.07, "Vzz_axis": "towards a neighbouring C", "isotope": "2H", "quadrupole_coupling_size_MHz": 0.201, "highest_NQR_line_MHz": 0.155}, "H5": {"Vzz_1e21_V_per_m2": 2.89, "asymmetry": 0.05, "Vzz_axis": "towards a neighbouring C", "isotope": "2H", "quadrupole_coupling_size_MHz": 0.2, "highest_NQR_line_MHz": 0.152}, "F1": {"Vzz_1e21_V_per_m2": 29.1, "asymmetry": 0.14}, "F2": {"Vzz_1e21_V_per_m2": 28.8, "asymmetry": 0.15}, "F3": {"Vzz_1e21_V_per_m2": 28.9, "asymmetry": 0.14}, "F4": {"Vzz_1e21_V_per_m2": 29.0, "asymmetry": 0.14}}}, "structure": {"cell": {"a": 7.073, "b": 6.138, "c": 18.796, "beta": 104.4}, "sites": [["C", "4e", 0.0138, 0.1953, 0.1193], ["C", "4e", 0.0451, 0.6043, 0.5098], ["C", "4e", 0.0593, 0.7481, 0.453], ["C", "4e", 0.101, 0.5084, 0.6384], ["C", "4e", 0.116, 0.6543, 0.585], ["C", "4e", 0.3493, 0.1336, 0.8365], ["C", "4e", 0.3819, 0.5637, 0.3053], ["C", "4e", 0.3963, 0.1585, 0.9123], ["C", "4e", 0.4633, 0.7353, 0.3512], ["C", "4e", 0.4765, 0.513, 0.4595], ["C", "4e", 0.4901, 0.2104, 0.0731], ["H", "4e", 0.2848, 0.2311, 0.3017], ["H", "4e", 0.3424, 0.5849, 0.2463], ["H", "4e", 0.368, 0.1854, 0.4342], ["H", "4e", 0.4263, 0.1522, 0.5396], ["H", "4e", 0.4897, 0.6094, 0.8279], ["F", "4e", -0.0021, 0.6662, 0.8277], ["F", "4e", 0.1479, 0.5591, 0.9686], ["F", "4e", 0.1669, 0.5577, 0.7091], ["F", "4e", 0.2002, 0.6535, 0.1061]], "relaxed_in": "r²SCAN+rVV10", "starting_structure": "a measured one from the Crystallography Open Database"}, "ground_state": {"method": "r²SCAN+rVV10", "program": "dft", "energy_above_hull_meV_per_atom": 317, "magnetic_order": "none"}, "notes_on_the_results": {"notes": ["The remaining notes are on the crystal's structure and ground state.", "Its volume ends 7% smaller than in the measured structure from which it began. The calculation leaves out thermal and zero-point expansion."]}, "run_times": {"this_property": ["r²SCAN+rVV10 single point with electric field gradients (80 atoms, 48 k-points): 42 s on 16 vCPUs (Intel Xeon)."]}}